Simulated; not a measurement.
{"series": "Knocking Hf, kicked with any ligands of its own, off a rearranged form of amorphous HfO₂ with F, along the normal, after a modification (O replaced by 2 F)", "what_changes": "the coverage, and with it the site", "about": "These values are gathered from the members' own records, and the series may have further members that aren't given here. A pair of members is compared in the methods that have both. The methods disagree on it if two put it in opposite orders, each by more than any stated margin, and it's otherwise too close to tell if one is within that margin. Signs are counted likewise. A percentage is null where the mean size is within the margin. Agreement between methods doesn't show that they're right.", "quantities": [{"quantity": "the least kick that takes it off, in eV", "methods_and_checks": ["Molecular dynamics in r²SCAN in VASP, on few k-points, with each threshold found to within 3%. Where surfaces are compared, each has one site, chosen for its few bonds to the host, and beside a foreign atom if any is. It needn't be the easiest site. A group's atoms all get the same velocity, and the threshold for a recoil of just one of them could be quite different. A sample was searched again in other functionals. Three thresholds in r²SCAN were checked against electron-beam damage. A threshold's largest part is the energy to free an atom, which was checked by 24 elements' cohesive energies, without zero-point or spin–orbit terms. In r²SCAN those are a mean of 0.36 eV (6%) off, and the differences between elements 0.51 eV (25%), of which 94% have the right sign. The three thresholds meet the marks that were set beforehand, and those differences miss theirs, of 20%. Neither check has a surface of this sort, so it's unchecked."], "members": [{"member": "none: HfF from atom 63, with 5 bonds to F and O", "note": "HfF₃O leaves.", "r²SCAN": 16.6}, {"member": "1 in the cell, or 0.8 per nm²: HfF from atom 63, with 7 bonds to F and O", "note": "The search was stopped unfinished, for want of computing time. A kick of 9.703 eV took the Hf off, as HfF₄. The threshold may be lower. Its own record lists doubts."}, {"member": "2 in the cell, or 1.7 per nm²: HfF from atom 63, with 7 bonds to F and O", "note": "HfF₄ leaves. After a weaker kick it comes back while moving fast sideways, and might then bounce off. Its own record lists doubts.", "r²SCAN": 10.0}, {"member": "4 in the cell, or 3.3 per nm²: HfF from atom 62, with 6 bonds to F", "note": "HfF₅ leaves. Its own record lists doubts.", "r²SCAN": 15.8}]}, {"quantity": "the frozen removal energy, in eV", "methods_and_checks": ["In VASP, on few k-points. The energy to take the kicked atoms far away with every atom frozen, theirs and the slab's, as single points on the r²SCAN structure. The slab and the free atoms are each neutral, and each the lowest that a few starting spins led to. The other methods start from r²SCAN's electronic states, and only rVV10 has long-range dispersion. Nothing relaxes, so it's more than a desorption energy. It can't be measured."], "members": [{"member": "none: HfF from atom 63, with 5 bonds to F and O", "r²SCAN": 20.04, "r²SCAN+rVV10": 20.31, "PBEsol": 19.75, "RPBE": 17.78, "HSE06": 20.33}, {"member": "1 in the cell, or 0.8 per nm²: HfF from atom 63, with 7 bonds to F and O", "note": "Its own record lists doubts.", "r²SCAN": 20.72, "r²SCAN+rVV10": 21.02, "PBEsol": 20.08, "RPBE": 17.99, "HSE06": 21.31}, {"member": "2 in the cell, or 1.7 per nm²: HfF from atom 63, with 7 bonds to F and O", "note": "Its own record lists doubts.", "r²SCAN": 21.89, "r²SCAN+rVV10": 22.19, "PBEsol": 20.97, "RPBE": 18.92, "HSE06": 22.55}, {"member": "4 in the cell, or 3.3 per nm²: HfF from atom 62, with 6 bonds to F", "note": "Its own record lists doubts.", "r²SCAN": 22.43, "r²SCAN+rVV10": 22.72, "PBEsol": 21.5, "RPBE": 19.49, "HSE06": 23.12}], "agreement": {"margin": 0.1, "all methods": {"on_each_member's_sign": {"agree": 4, "disagree": 0}, "on_each_pair's_order": {"agree": 6, "disagree": 0}}, "r²SCAN+rVV10 against r²SCAN": {"on_each_member's_sign": {"agree": 4, "disagree": 0}, "on_each_pair's_order": {"agree": 6, "disagree": 0}, "mean_difference": 0.29, "mean_absolute_difference_as_percent_of_the_mean_size": 1.4, "mean_absolute_difference_in_changes_between_members_as_percent_of_their_mean_size": 1.2}, "PBEsol against r²SCAN": {"on_each_member's_sign": {"agree": 4, "disagree": 0}, "on_each_pair's_order": {"agree": 6, "disagree": 0}, "mean_difference": -0.695, "mean_absolute_difference_as_percent_of_the_mean_size": 3.3, "mean_absolute_difference_in_changes_between_members_as_percent_of_their_mean_size": 26.4}, "RPBE against r²SCAN": {"on_each_member's_sign": {"agree": 4, "disagree": 0}, "on_each_pair's_order": {"agree": 6, "disagree": 0}, "mean_difference": -2.72, "mean_absolute_difference_as_percent_of_the_mean_size": 12.8, "mean_absolute_difference_in_changes_between_members_as_percent_of_their_mean_size": 28.1}, "HSE06 against r²SCAN": {"on_each_member's_sign": {"agree": 4, "disagree": 0}, "on_each_pair's_order": {"agree": 6, "disagree": 0}, "mean_difference": 0.558, "mean_absolute_difference_as_percent_of_the_mean_size": 2.6, "mean_absolute_difference_in_changes_between_members_as_percent_of_their_mean_size": 15.2}}}]}